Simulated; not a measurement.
{"series": "the step Si–Si + HF → Si–F + H–Si, at the O vacancy of amorphous SiO₂ in a stack of orthorhombic Hf₀.₅Zr₀.₅O₂(100) on amorphous SiO₂, by its depth at interface 1, orthorhombic Hf₀.₅Zr₀.₅O₂(100) under amorphous SiO₂", "what_changes": "its depth, and with it the local bonds and strain, which differ from site to site", "about": "These values are gathered from the members' own records, and the series may have further members that aren't given here. A pair of members is compared in the methods that have both. The methods disagree on it if two put it in opposite orders, each by more than any stated margin, and it's otherwise too close to tell if one is within that margin. Signs are counted likewise. A percentage is null where the mean size is within the margin. Agreement between methods doesn't show that they're right.", "quantities": [{"quantity": "the barrier from the start, in eV", "methods_and_checks": ["Plane-wave PAW DFT, with waves that fade out about a cutoff of 510 eV and end at 561, the one k-point (¼, ¼, ¼) and 0.01 eV of Gaussian smearing. A learned potential proposed each route, and r²SCAN and HSE06 each relaxed its ends and its elastic band, unless a member's note says otherwise. The other hybrids are single points on HSE06's path, and the other functionals on r²SCAN's. Each member has its own lowest route, so the partner atoms can differ, as well as what the series changes. A route has a start and an end. Each is this route's own local minimum, with the reactants or the products side by side, and their lowest form can lie well under it. A site alone was relaxed once from the clean stack's structure, with no search for lower forms. Against 10 measured activation energies of H₂'s reaction with dangling bonds and of the H's loss, with zero-point terms, HSE06 was 0.35 eV off on average (16% of their size). That missed our marks, but beat predicting no change between like cases. The others' mean misses were: HISS 0.36 eV (17%), r²SCAN 0.39 eV (18%). At the Si and Ge of a channel, its barriers counted from H₂ in the gas were on average 0.33 eV too low (21%), and its energies to free an H atom 0.48 eV too high (18%). Some of the measured barriers count from H₂ dissolved in the oxide, which could move that first error by 0.1 eV (6%) either way. Those are all in Si, SiGe, SiC or SiO₂, and no other material's, passivant's or step's energy was checked."], "members": [{"member": "at a depth of 1.8 Å (O254, which was bonded to four O)", "note": "In HSE06 and r²SCAN the program warned that an end may lie above its minimum, which would make the barrier from it too low. In HSE06 and r²SCAN an atom over 5 Å away moves by over 0.4 Å between the ends, so the energies may include a change in the stack itself. In HSE06 the path dips at least 0.10 eV under its end on that side of the top, so the barrier from that dip is higher. In r²SCAN the path dips at least 0.06 eV under its end on that side of the top, so the barrier from that dip is higher. In r²SCAN another route's end, with the products placed otherwise, lies 0.12 eV under this one's, so the barrier from there is that much higher. The two paths differ in whether Hf48–O250 changes, so some of the functionals' spread may come from that.", "HSE06": 1.73, "HISS": 1.81, "r²SCAN": 1.64, "r²SCAN+rVV10": 1.67, "RPBE": 1.73}, {"member": "at a depth of 5.0 Å (O149, which was bonded to four O)", "note": "In HSE06 and r²SCAN an atom over 5 Å away moves by over 0.4 Å between the ends, so the energies may include a change in the stack itself.", "HSE06": 1.44, "HISS": 1.53, "r²SCAN": 1.27, "r²SCAN+rVV10": 1.25, "RPBE": 1.51}], "agreement": {"margin": 0.05, "all methods": {"on_each_member's_sign": {"agree": 2, "disagree": 0}, "on_each_pair's_order": {"agree": 1, "disagree": 0}}, "HISS against HSE06": {"on_each_member's_sign": {"agree": 2, "disagree": 0}, "on_each_pair's_order": {"agree": 1, "disagree": 0}, "mean_difference": 0.085, "mean_absolute_difference_as_percent_of_the_mean_size": 5.4, "mean_absolute_difference_in_changes_between_members_as_percent_of_their_mean_size": 3.4}, "r²SCAN against HSE06": {"on_each_member's_sign": {"agree": 2, "disagree": 0}, "on_each_pair's_order": {"agree": 1, "disagree": 0}, "mean_difference": -0.13, "mean_absolute_difference_as_percent_of_the_mean_size": 8.2, "mean_absolute_difference_in_changes_between_members_as_percent_of_their_mean_size": 27.6}, "r²SCAN+rVV10 against HSE06": {"on_each_member's_sign": {"agree": 2, "disagree": 0}, "on_each_pair's_order": {"agree": 1, "disagree": 0}, "mean_difference": -0.125, "mean_absolute_difference_as_percent_of_the_mean_size": 7.9, "mean_absolute_difference_in_changes_between_members_as_percent_of_their_mean_size": 44.8}, "RPBE against HSE06": {"on_each_member's_sign": {"agree": 2, "disagree": 0}, "on_each_pair's_order": {"agree": 1, "disagree": 0}, "mean_difference": 0.035, "mean_absolute_difference_as_percent_of_the_mean_size": 2.2, "mean_absolute_difference_in_changes_between_members_as_percent_of_their_mean_size": 24.1}}}, {"quantity": "the reverse barrier, in eV", "methods_and_checks": ["Plane-wave PAW DFT, with waves that fade out about a cutoff of 510 eV and end at 561, the one k-point (¼, ¼, ¼) and 0.01 eV of Gaussian smearing. A learned potential proposed each route, and r²SCAN and HSE06 each relaxed its ends and its elastic band, unless a member's note says otherwise. The other hybrids are single points on HSE06's path, and the other functionals on r²SCAN's. Each member has its own lowest route, so the partner atoms can differ, as well as what the series changes. A route has a start and an end. Each is this route's own local minimum, with the reactants or the products side by side, and their lowest form can lie well under it. A site alone was relaxed once from the clean stack's structure, with no search for lower forms. Against 10 measured activation energies of H₂'s reaction with dangling bonds and of the H's loss, with zero-point terms, HSE06 was 0.35 eV off on average (16% of their size). That missed our marks, but beat predicting no change between like cases. The others' mean misses were: HISS 0.36 eV (17%), r²SCAN 0.39 eV (18%). At the Si and Ge of a channel, its barriers counted from H₂ in the gas were on average 0.33 eV too low (21%), and its energies to free an H atom 0.48 eV too high (18%). Some of the measured barriers count from H₂ dissolved in the oxide, which could move that first error by 0.1 eV (6%) either way. Those are all in Si, SiGe, SiC or SiO₂, and no other material's, passivant's or step's energy was checked."], "members": [{"member": "at a depth of 1.8 Å (O254, which was bonded to four O)", "note": "In HSE06 and r²SCAN the program warned that an end may lie above its minimum, which would make the barrier from it too low. In HSE06 and r²SCAN an atom over 5 Å away moves by over 0.4 Å between the ends, so the energies may include a change in the stack itself. In HSE06 the path dips at least 0.10 eV under its end on that side of the top, so the barrier from that dip is higher. In r²SCAN the path dips at least 0.06 eV under its end on that side of the top, so the barrier from that dip is higher. In r²SCAN another route's end, with the products placed otherwise, lies 0.12 eV under this one's, so the barrier from there is that much higher. The two paths differ in whether Hf48–O250 changes, so some of the functionals' spread may come from that.", "HSE06": 1.82, "HISS": 2.05, "r²SCAN": 1.71, "r²SCAN+rVV10": 1.71, "RPBE": 1.19}, {"member": "at a depth of 5.0 Å (O149, which was bonded to four O)", "note": "In HSE06 and r²SCAN an atom over 5 Å away moves by over 0.4 Å between the ends, so the energies may include a change in the stack itself.", "HSE06": 2.98, "HISS": 3.21, "r²SCAN": 3.07, "r²SCAN+rVV10": 3.08, "RPBE": 2.87}], "agreement": {"margin": 0.05, "all methods": {"on_each_member's_sign": {"agree": 2, "disagree": 0}, "on_each_pair's_order": {"agree": 1, "disagree": 0}}, "HISS against HSE06": {"on_each_member's_sign": {"agree": 2, "disagree": 0}, "on_each_pair's_order": {"agree": 1, "disagree": 0}, "mean_difference": 0.23, "mean_absolute_difference_as_percent_of_the_mean_size": 9.6, "mean_absolute_difference_in_changes_between_members_as_percent_of_their_mean_size": 0.0}, "r²SCAN against HSE06": {"on_each_member's_sign": {"agree": 2, "disagree": 0}, "on_each_pair's_order": {"agree": 1, "disagree": 0}, "mean_difference": -0.01, "mean_absolute_difference_as_percent_of_the_mean_size": 4.2, "mean_absolute_difference_in_changes_between_members_as_percent_of_their_mean_size": 17.2}, "r²SCAN+rVV10 against HSE06": {"on_each_member's_sign": {"agree": 2, "disagree": 0}, "on_each_pair's_order": {"agree": 1, "disagree": 0}, "mean_difference": -0.005, "mean_absolute_difference_as_percent_of_the_mean_size": 4.4, "mean_absolute_difference_in_changes_between_members_as_percent_of_their_mean_size": 18.1}, "RPBE against HSE06": {"on_each_member's_sign": {"agree": 2, "disagree": 0}, "on_each_pair's_order": {"agree": 1, "disagree": 0}, "mean_difference": -0.37, "mean_absolute_difference_as_percent_of_the_mean_size": 15.4, "mean_absolute_difference_in_changes_between_members_as_percent_of_their_mean_size": 44.8}}}, {"quantity": "the reaction energy, in eV", "methods_and_checks": ["Plane-wave PAW DFT, with waves that fade out about a cutoff of 510 eV and end at 561, the one k-point (¼, ¼, ¼) and 0.01 eV of Gaussian smearing. A learned potential proposed each route, and r²SCAN and HSE06 each relaxed its ends and its elastic band, unless a member's note says otherwise. The other hybrids are single points on HSE06's path, and the other functionals on r²SCAN's. Each member has its own lowest route, so the partner atoms can differ, as well as what the series changes. A route has a start and an end. Each is this route's own local minimum, with the reactants or the products side by side, and their lowest form can lie well under it. A site alone was relaxed once from the clean stack's structure, with no search for lower forms. Against 10 measured activation energies of H₂'s reaction with dangling bonds and of the H's loss, with zero-point terms, HSE06 was 0.35 eV off on average (16% of their size). That missed our marks, but beat predicting no change between like cases. The others' mean misses were: HISS 0.36 eV (17%), r²SCAN 0.39 eV (18%). At the Si and Ge of a channel, its barriers counted from H₂ in the gas were on average 0.33 eV too low (21%), and its energies to free an H atom 0.48 eV too high (18%). Some of the measured barriers count from H₂ dissolved in the oxide, which could move that first error by 0.1 eV (6%) either way. Those are all in Si, SiGe, SiC or SiO₂, and no other material's, passivant's or step's energy was checked."], "members": [{"member": "at a depth of 1.8 Å (O254, which was bonded to four O)", "note": "In HSE06 and r²SCAN the program warned that an end may lie above its minimum, which would make the barrier from it too low. In HSE06 and r²SCAN an atom over 5 Å away moves by over 0.4 Å between the ends, so the energies may include a change in the stack itself. In HSE06 the path dips at least 0.10 eV under its end on that side of the top, so the barrier from that dip is higher. In r²SCAN the path dips at least 0.06 eV under its end on that side of the top, so the barrier from that dip is higher. In r²SCAN another route's end, with the products placed otherwise, lies 0.12 eV under this one's, so the barrier from there is that much higher. The two paths differ in whether Hf48–O250 changes, so some of the functionals' spread may come from that.", "HSE06": -0.09, "HISS": -0.24, "r²SCAN": -0.08, "r²SCAN+rVV10": -0.04, "RPBE": 0.54}, {"member": "at a depth of 5.0 Å (O149, which was bonded to four O)", "note": "In HSE06 and r²SCAN an atom over 5 Å away moves by over 0.4 Å between the ends, so the energies may include a change in the stack itself.", "HSE06": -1.54, "HISS": -1.68, "r²SCAN": -1.81, "r²SCAN+rVV10": -1.82, "RPBE": -1.36}], "agreement": {"margin": 0.05, "all methods": {"on_each_member's_sign": {"agree": 1, "disagree": 1}, "on_each_pair's_order": {"agree": 1, "disagree": 0}}, "HISS against HSE06": {"on_each_member's_sign": {"agree": 2, "disagree": 0}, "on_each_pair's_order": {"agree": 1, "disagree": 0}, "mean_difference": -0.145, "mean_absolute_difference_as_percent_of_the_mean_size": 17.8, "mean_absolute_difference_in_changes_between_members_as_percent_of_their_mean_size": 0.7}, "r²SCAN against HSE06": {"on_each_member's_sign": {"agree": 2, "disagree": 0}, "on_each_pair's_order": {"agree": 1, "disagree": 0}, "mean_difference": -0.13, "mean_absolute_difference_as_percent_of_the_mean_size": 17.2, "mean_absolute_difference_in_changes_between_members_as_percent_of_their_mean_size": 19.3}, "r²SCAN+rVV10 against HSE06": {"on_each_member's_sign": {"agree": 1, "disagree": 0, "too_close_to_tell": 1}, "on_each_pair's_order": {"agree": 1, "disagree": 0}, "mean_difference": -0.115, "mean_absolute_difference_as_percent_of_the_mean_size": 20.2, "mean_absolute_difference_in_changes_between_members_as_percent_of_their_mean_size": 22.8}, "RPBE against HSE06": {"on_each_member's_sign": {"agree": 1, "disagree": 1}, "on_each_pair's_order": {"agree": 1, "disagree": 0}, "mean_difference": 0.405, "mean_absolute_difference_as_percent_of_the_mean_size": 49.7, "mean_absolute_difference_in_changes_between_members_as_percent_of_their_mean_size": 31.0}}}, {"quantity": "the top's height over the separated reactants, with the site neutral, any molecule in the gas and any carrier at the band edge of orthorhombic Hf₀.₅Zr₀.₅O₂, in eV", "methods_and_checks": ["Plane-wave PAW DFT, with waves that fade out about a cutoff of 510 eV and end at 561, the one k-point (¼, ¼, ¼) and 0.01 eV of Gaussian smearing. A learned potential proposed each route, and r²SCAN and HSE06 each relaxed its ends and its elastic band, unless a member's note says otherwise. The other hybrids are single points on HSE06's path, and the other functionals on r²SCAN's. Each member has its own lowest route, so the partner atoms can differ, as well as what the series changes. A route has a start and an end. Each is this route's own local minimum, with the reactants or the products side by side, and their lowest form can lie well under it. A site alone was relaxed once from the clean stack's structure, with no search for lower forms. Against 10 measured activation energies of H₂'s reaction with dangling bonds and of the H's loss, with zero-point terms, HSE06 was 0.35 eV off on average (16% of their size). That missed our marks, but beat predicting no change between like cases. The others' mean misses were: HISS 0.36 eV (17%), r²SCAN 0.39 eV (18%). At the Si and Ge of a channel, its barriers counted from H₂ in the gas were on average 0.33 eV too low (21%), and its energies to free an H atom 0.48 eV too high (18%). Some of the measured barriers count from H₂ dissolved in the oxide, which could move that first error by 0.1 eV (6%) either way. Those are all in Si, SiGe, SiC or SiO₂, and no other material's, passivant's or step's energy was checked."], "members": [{"member": "at a depth of 1.8 Å (O254, which was bonded to four O)", "note": "In HSE06 and r²SCAN the program warned that an end may lie above its minimum, which would make the barrier from it too low. In HSE06 and r²SCAN an atom over 5 Å away moves by over 0.4 Å between the ends, so the energies may include a change in the stack itself. In HSE06 the path dips at least 0.10 eV under its end on that side of the top, so the barrier from that dip is higher. In r²SCAN the path dips at least 0.06 eV under its end on that side of the top, so the barrier from that dip is higher. In r²SCAN another route's end, with the products placed otherwise, lies 0.12 eV under this one's, so the barrier from there is that much higher. The two paths differ in whether Hf48–O250 changes, so some of the functionals' spread may come from that.", "HSE06": 1.5, "HISS": 1.51, "r²SCAN": 1.14, "r²SCAN+rVV10": 0.97, "RPBE": 1.85}, {"member": "at a depth of 5.0 Å (O149, which was bonded to four O)", "note": "In HSE06 and r²SCAN an atom over 5 Å away moves by over 0.4 Å between the ends, so the energies may include a change in the stack itself.", "HSE06": 1.17, "HISS": 1.24, "r²SCAN": 0.84, "r²SCAN+rVV10": 0.69, "RPBE": 1.37}], "agreement": {"margin": 0.05, "all methods": {"on_each_member's_sign": {"agree": 2, "disagree": 0}, "on_each_pair's_order": {"agree": 1, "disagree": 0}}, "HISS against HSE06": {"on_each_member's_sign": {"agree": 2, "disagree": 0}, "on_each_pair's_order": {"agree": 1, "disagree": 0}, "mean_difference": 0.04, "mean_absolute_difference_as_percent_of_the_mean_size": 3.0, "mean_absolute_difference_in_changes_between_members_as_percent_of_their_mean_size": 18.2}, "r²SCAN against HSE06": {"on_each_member's_sign": {"agree": 2, "disagree": 0}, "on_each_pair's_order": {"agree": 1, "disagree": 0}, "mean_difference": -0.345, "mean_absolute_difference_as_percent_of_the_mean_size": 25.8, "mean_absolute_difference_in_changes_between_members_as_percent_of_their_mean_size": 9.1}, "r²SCAN+rVV10 against HSE06": {"on_each_member's_sign": {"agree": 2, "disagree": 0}, "on_each_pair's_order": {"agree": 1, "disagree": 0}, "mean_difference": -0.505, "mean_absolute_difference_as_percent_of_the_mean_size": 37.8, "mean_absolute_difference_in_changes_between_members_as_percent_of_their_mean_size": 15.2}, "RPBE against HSE06": {"on_each_member's_sign": {"agree": 2, "disagree": 0}, "on_each_pair's_order": {"agree": 1, "disagree": 0}, "mean_difference": 0.275, "mean_absolute_difference_as_percent_of_the_mean_size": 20.6, "mean_absolute_difference_in_changes_between_members_as_percent_of_their_mean_size": 45.5}}}]}